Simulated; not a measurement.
{"material": "amorphous Si₀.₉Mg₀.₁O₁.₉ on SiGe₃", "family": "amorphous insulators on silicon, germanium and other cubic channels", "design": {"channel": "SiGe3", "host": "Si", "guest": "Mg", "share": 0.1, "nitrogen": 0}, "what": "one periodic stack of amorphous Si₀.₉Mg₀.₁O₁.₉ and SiGe₃(001), with two interfaces", "formula": "Mg5Ge64O107Si67", "method": "A stack is periodic, with two abrupt interfaces on SiGe₃(001), and has no native oxide, interlayer, hydrogen or fixed charge. The insulator has just enough extra anions to take the electrons of the faces' cut bonds. The channel is an unstrained, ordered cell of eight atoms, and not a random alloy. The insulator was melted and quenched between the faces by the learned potential PET-MAD, with every mass set to 25 u, under restraints that keep the channel whole, its back bonds free of anions, the anions apart and the film unpolarised. Then r²SCAN relaxed it for up to about eight steps at one k-point, with the channel's inner planes held, and lined up the two sides by the potentials at their atoms. The insulator's edges are medians over 6 cells of the glass alone, which PET-MAD quenched and r²SCAN relaxed. They are from PBE0 with 1/ε∞ of exact exchange, in one snapshot of PET-MAD's zero-point and 300 K vibrations. The channel's edges are HSE06's at r²SCAN's lattice, with the valence edge raised as spin–orbit coupling raises r²SCAN's. The code is our DFT code, but for the channel's lattice and spin–orbit shift and the glass's ε∞, which are VASP's.", "check_against_measurements": {"summary": "This method failed its check, against internal photoemission from one group on 12 channels and photoemission from seven groups on silicon. Between channels, a change in the insulator's conduction edge over the channel's valence edge was 0.68 eV off (root mean square), where 0.5 was allowed and predicting no change gives 0.70. A change of insulator was 0.69 eV off for electrons, against 0.64, and 0.87 for holes, against 0.92. Without silica, both were about twice as far off as predicting no change. Against internal photoemission, the conduction edges of insulators other than silica lay 0.5 eV too low on silicon, on average, and 0.5 eV too high on germanium. Barriers for holes were 0.7 eV too high on average, and Al₂O₃'s and HfO₂'s on silicon 0.9 to 2.3 eV too high. Nine of the alloy channels weren't compared, SiGe among them. The channel's gap, which the barrier for electrons subtracts, is unchecked, as are the density, the permittivity and the bonds.", "properties": {}}, "caveats": ["The potential feels no long-range field, and it sets where the ions near the interface end up, and so the interface's dipole. Melting eight pairs again in r²SCAN moved their mean barriers by up to 0.7 eV, and the standard errors leave that out.", "A stack has a gap if r²SCAN gives it over 0.3 eV at its one k-point. The others are averaged in, and the mean is unsound if they are the majority.", "By our own rule, a cell is partly crystallised if its cations' strongest Bragg peak is over half a perfect crystal's. Glassy ones have 0.15 to 0.4 of it, and some lie between.", "The hybrid's gaps of these glasses can miss those of real films by about 2 eV either way. Silica's is 9.9 eV against a measured 8.9 (Afanas'ev and Stesmans, 2000)."], "this_stack": {"electron_barrier_ev": 4.821, "hole_barrier_ev": 3.23, "r2scan_gap_at_one_k_point_ev": 0.104}, "mean_of_all_stacks": {"electron_barrier_ev": 3.757, "hole_barrier_ev": 4.295, "percent_with_a_gap": 50.0}, "partly_crystallised": false, "strongest_bragg_peak_of_the_cations": 0.163, "mean_atom_of_the_channel_faces": {"bonds_to_insulator_anions": 1.938, "bonds_to_insulator_cations": 0.0, "bonds_along_the_face": 0.0, "share_with_under_four_bonds": 0.125}, "largest_force_left_ev_angstrom": 0.279, "quench_ps": 13.8, "structure_from_learned_potential": {"lattice_angstrom": [[11.229, 0.0, 0.0], [0.0, 11.229, 0.0], [0.0, 0.0, 33.4]], "sites_fractional": [["Ge", 0.0024, 0.9917, 0.4041], ["Ge", 0.3265, 0.2883, 0.4215], ["Ge", 0.0286, 0.516, 0.4076], ["Ge", 0.2256, 0.7325, 0.4365], ["Ge", 0.5641, 0.0201, 0.4343], ["Ge", 0.7249, 0.2524, 0.4196], ["Ge", 0.5049, 0.517, 0.4024], ["Ge", 0.7111, 0.7174, 0.4157], ["Ge", 0.3956, 0.1126, 0.3814], ["Ge", 0.3543, 0.6457, 0.376], ["Ge", 0.8676, 0.1372, 0.3773], ["Ge", 0.874, 0.6305, 0.375], ["Si", 0.1544, 0.3738, 0.3768], ["Si", 0.1503, 0.8684, 0.3767], ["Si", 0.6356, 0.382, 0.3704], ["Si", 0.6181, 0.8803, 0.3785], ["Si", 0.2563, 0.0063, 0.3368], ["Si", 0.2553, 0.5036, 0.3343], ["Si", 0.7479, 0.9987, 0.3373], ["Si", 0.7576, 0.5048, 0.3334], ["Ge", 0.0088, 0.2571, 0.3377], ["Ge", 0.0049, 0.7589, 0.3363], ["Ge", 0.5023, 0.2491, 0.3359], ["Ge", 0.4972, 0.7566, 0.3362], ["Ge", 0.1264, 0.1236, 0.2942], ["Ge", 0.3736, 0.3764, 0.2942], ["Ge", 0.1264, 0.6236, 0.2942], ["Ge", 0.3736, 0.8764, 0.2942], ["Ge", 0.6264, 0.1236, 0.2942], ["Ge", 0.8736, 0.3764, 0.2942], ["Ge", 0.6264, 0.6236, 0.2942], ["Ge", 0.8736, 0.8764, 0.2942], ["Ge", 0.0014, 0.9986, 0.2512], ["Ge", 0.2486, 0.2514, 0.2512], ["Ge", 0.0014, 0.4986, 0.2512], ["Ge", 0.2486, 0.7514, 0.2512], ["Ge", 0.5014, 0.9986, 0.2512], ["Ge", 0.7486, 0.2514, 0.2512], ["Ge", 0.5014, 0.4986, 0.2512], ["Ge", 0.7486, 0.7514, 0.2512], ["Ge", 0.3736, 0.1236, 0.2092], ["Ge", 0.3736, 0.6236, 0.2092], ["Ge", 0.8736, 0.1236, 0.2092], ["Ge", 0.8736, 0.6236, 0.2092], ["Si", 0.1264, 0.3764, 0.2092], ["Si", 0.1264, 0.8764, 0.2092], ["Si", 0.6264, 0.3764, 0.2092], ["Si", 0.6264, 0.8764, 0.2092], ["Si", 0.2486, 0.9986, 0.1681], ["Si", 0.2486, 0.4986, 0.1681], ["Si", 0.7486, 0.9986, 0.1681], ["Si", 0.7486, 0.4986, 0.1681], ["Ge", 0.0014, 0.2514, 0.1681], ["Ge", 0.0014, 0.7514, 0.1681], ["Ge", 0.5014, 0.2514, 0.1681], ["Ge", 0.5014, 0.7514, 0.1681], ["Ge", 0.1264, 0.1236, 0.1261], ["Ge", 0.3736, 0.3764, 0.1261], ["Ge", 0.1264, 0.6236, 0.1261], ["Ge", 0.3736, 0.8764, 0.1261], ["Ge", 0.6264, 0.1236, 0.1261], ["Ge", 0.8736, 0.3764, 0.1261], ["Ge", 0.6264, 0.6236, 0.1261], ["Ge", 0.8736, 0.8764, 0.1261], ["Ge", 0.0107, 0.986, 0.0818], ["Ge", 0.2474, 0.2551, 0.0836], ["Ge", 0.9991, 0.5009, 0.0808], ["Ge", 0.2578, 0.7443, 0.0798], ["Ge", 0.498, 0.9976, 0.0812], ["Ge", 0.7532, 0.2485, 0.084], ["Ge", 0.5073, 0.4902, 0.0839], ["Ge", 0.7514, 0.7524, 0.0818], ["Ge", 0.3727, 0.1358, 0.0411], ["Ge", 0.3785, 0.597, 0.0395], ["Ge", 0.8674, 0.1056, 0.0454], ["Ge", 0.8811, 0.6358, 0.0371], ["Si", 0.1244, 0.3721, 0.0398], ["Si", 0.1426, 0.8732, 0.0352], ["Si", 0.6432, 0.3828, 0.0422], ["Si", 0.6219, 0.8674, 0.0394], ["Si", 0.2306, 0.037, 0.9999], ["Si", 0.2308, 0.5022, 0.9959], ["Si", 0.7222, 0.016, 0.0028], ["Si", 0.7459, 0.5198, 0.9992], ["Ge", 0.0044, 0.2192, 0.0063], ["Ge", 0.0391, 0.7299, 0.9904], ["Ge", 0.5305, 0.2467, 0.0016], ["Ge", 0.5258, 0.7039, 0.0009], ["O", 0.8751, 0.7937, 0.6981], ["O", 0.9421, 0.7367, 0.5331], ["O", 0.1984, 0.8821, 0.5909], ["O", 0.0968, 0.2921, 0.5714], ["Si", 0.9234, 0.032, 0.8293], ["Si", 0.5473, 0.2286, 0.9079], ["Si", 0.9032, 0.3646, 0.9359], ["O", 0.2206, 0.64, 0.7972], ["Mg", 0.01, 0.08, 0.9252], ["O", 0.569, 0.2574, 0.5771], ["O", 0.9827, 0.3478, 0.5082], ["O", 0.1306, 0.8341, 0.8754], ["O", 0.0173, 0.9182, 0.9406], ["O", 0.4128, 0.175, 0.8991], ["O", 0.5332, 0.2972, 0.9508], ["O", 0.0648, 0.5311, 0.5518], ["O", 0.9405, 0.0639, 0.8748], ["O", 0.7479, 0.5443, 0.6623], ["O", 0.2774, 0.1966, 0.822], ["O", 0.4623, 0.9917, 0.4736], ["O", 0.765, 0.98, 0.9578], ["O", 0.3223, 0.2484, 0.4723], ["Si", 0.2789, 0.4695, 0.6446], ["Si", 0.0239, 0.8132, 0.9087], ["O", 0.054, 0.888, 0.6535], ["O", 0.2061, 0.0508, 0.8916], ["Si", 0.4553, 0.9435, 0.6754], ["O", 0.1048, 0.105, 0.988], ["O", 0.4009, 0.2692, 0.7348], ["Si", 0.845, 0.442, 0.6655], ["O", 0.7597, 0.7756, 0.4617], ["O", 0.6632, 0.0506, 0.6], ["Si", 0.174, 0.3757, 0.9188], ["O", 0.5673, 0.3718, 0.693], ["O", 0.1397, 0.6099, 0.0014], ["O", 0.4324, 0.7376, 0.9596], ["O", 0.3857, 0.9666, 0.6334], ["O", 0.6238, 0.708, 0.7249], ["O", 0.9361, 0.9107, 0.4423], ["Si", 0.2912, 0.1303, 0.9202], ["O", 0.4128, 0.8218, 0.6991], ["Si", 0.8724, 0.854, 0.5511], ["O", 0.746, 0.817, 0.5716], ["Si", 0.2438, 0.9204, 0.8717], ["O", 0.6068, 0.6075, 0.4308], ["O", 0.5276, 0.6032, 0.8202], ["O", 0.9426, 0.4088, 0.4336], ["O", 0.3804, 0.9888, 0.5534], ["O", 0.2255, 0.1086, 0.6033], ["O", 0.7818, 0.5566, 0.7617], ["O", 0.0282, 0.157, 0.7486], ["Si", 0.4824, 0.1503, 0.7402], ["O", 0.0352, 0.4132, 0.9242], ["O", 0.0544, 0.9246, 0.7288], ["Mg", 0.6105, 0.5894, 0.7671], ["O", 0.626, 0.1208, 0.9967], ["O", 0.0555, 0.2708, 0.8194], ["O", 0.9006, 0.3493, 0.7663], ["Si", 0.3326, 0.3267, 0.5134], ["O", 0.7788, 0.4272, 0.8264], ["O", 0.6406, 0.1198, 0.9087], ["O", 0.5329, 0.7266, 0.8886], ["O", 0.8444, 0.5661, 0.5698], ["O", 0.5208, 0.6456, 0.6589], ["O", 0.8178, 0.352, 0.8981], ["Si", 0.4829, 0.6044, 0.615], ["Si", 0.0874, 0.0272, 0.7595], ["O", 0.0924, 0.7057, 0.6987], ["O", 0.2022, 0.2392, 0.933], ["Si", 0.7147, 0.4071, 0.8691], ["O", 0.3009, 0.9573, 0.8291], ["O", 0.1479, 0.5124, 0.6564], ["O", 0.904, 0.3824, 0.6272], ["Si", 0.2297, 0.2443, 0.5885], ["Si", 0.8644, 0.4726, 0.7887], ["O", 0.8652, 0.1442, 0.8047], ["O", 0.3122, 0.0446, 0.9591], ["O", 0.3415, 0.571, 0.6165], ["Si", 0.8811, 0.3906, 0.4771], ["O", 0.0442, 0.6977, 0.9384], ["O", 0.1097, 0.6195, 0.4366], ["Si", 0.1906, 0.3099, 0.828], ["Si", 0.8109, 0.9091, 0.468], ["O", 0.5464, 0.9215, 0.9355], ["O", 0.2735, 0.3439, 0.6193], ["O", 0.2516, 0.4601, 0.9492], ["O", 0.7178, 0.7219, 0.8388], ["O", 0.8284, 0.5172, 0.4916], ["O", 0.9444, 0.5177, 0.6935], ["O", 0.7137, 0.9096, 0.8841], ["Mg", 0.9158, 0.2415, 0.5974], ["O", 0.6574, 0.1652, 0.6661], ["O", 0.4535, 0.398, 0.5245], ["Si", 0.5562, 0.3905, 0.56], ["Si", 0.0654, 0.849, 0.6082], ["O", 0.4649, 0.4947, 0.7528], ["O", 0.7804, 0.2901, 0.4671], ["O", 0.7948, 0.1982, 0.5579], ["Si", 0.9729, 0.6323, 0.5663], ["Si", 0.6217, 0.7596, 0.555], ["O", 0.0482, 0.0005, 0.8056], ["O", 0.5989, 0.317, 0.8732], ["Si", 0.4449, 0.3989, 0.7177], ["O", 0.2308, 0.0471, 0.7605], ["O", 0.2237, 0.4191, 0.7984], ["Si", 0.4931, 0.9826, 0.5224], ["O", 0.6218, 0.1948, 0.7394], ["Si", 0.1346, 0.5357, 0.784], ["O", 0.8408, 0.915, 0.8205], ["Si", 0.0106, 0.8267, 0.696], ["Si", 0.3127, 0.0717, 0.7994], ["Si", 0.6679, 0.271, 0.7003], ["O", 0.8779, 0.1095, 0.6351], ["O", 0.5869, 0.1764, 0.4263], ["O", 0.8428, 0.9395, 0.5133], ["O", 0.4557, 0.0614, 0.7027], ["O", 0.3524, 0.4465, 0.6847], ["Si", 0.4653, 0.8114, 0.9196], ["O", 0.9957, 0.5315, 0.8004], ["O", 0.2087, 0.3734, 0.8722], ["Si", 0.754, 0.5414, 0.5331], ["O", 0.2143, 0.4111, 0.513], ["Mg", 0.7916, 0.6487, 0.7076], ["O", 0.9081, 0.7782, 0.882], ["O", 0.9353, 0.2333, 0.9558], ["O", 0.5884, 0.883, 0.6665], ["O", 0.5922, 0.086, 0.5274], ["Mg", 0.3699, 0.5555, 0.7983], ["O", 0.7197, 0.0058, 0.4498], ["O", 0.5402, 0.4848, 0.5957], ["O", 0.0342, 0.7061, 0.6025], ["Si", 0.9611, 0.2318, 0.7838], ["O", 0.8328, 0.4476, 0.968], ["O", 0.6431, 0.6068, 0.9804], ["O", 0.7952, 0.3302, 0.6948], ["O", 0.5566, 0.8543, 0.5261], ["Si", 0.0886, 0.3983, 0.5365], ["O", 0.3495, 0.8633, 0.898], ["O", 0.314, 0.2341, 0.5495], ["Si", 0.6684, 0.9844, 0.9209], ["Si", 0.08, 0.5633, 0.6959], ["O", 0.1355, 0.508, 0.7362], ["O", 0.6608, 0.6484, 0.5271], ["Si", 0.6074, 0.6458, 0.8577], ["O", 0.6804, 0.4203, 0.538], ["O", 0.4158, 0.4166, 0.4309], ["Si", 0.3001, 0.9845, 0.5951], ["Si", 0.7989, 0.8293, 0.8561], ["O", 0.4474, 0.086, 0.7821], ["O", 0.9652, 0.9183, 0.5807], ["Si", 0.5433, 0.7554, 0.6895], ["Si", 0.7421, 0.094, 0.6371], ["O", 0.5217, 0.7154, 0.5863], ["Si", 0.6634, 0.1526, 0.5637], ["O", 0.6639, 0.5353, 0.8831]]}, "structure_after_r2scan": {"lattice_angstrom": [[11.229, 0.0, 0.0], [0.0, 11.229, 0.0], [0.0, 0.0, 33.4]], "sites_fractional": [["Ge", 0.9897, 0.9862, 0.4067], ["Ge", 0.3175, 0.2921, 0.4232], ["Ge", 0.0249, 0.5157, 0.4134], ["Ge", 0.2225, 0.7324, 0.4378], ["Ge", 0.5581, 0.0122, 0.438], ["Ge", 0.7113, 0.246, 0.4207], ["Ge", 0.5003, 0.5157, 0.4051], ["Ge", 0.7057, 0.7138, 0.4188], ["Ge", 0.3844, 0.1233, 0.3797], ["Ge", 0.3507, 0.644, 0.3784], ["Ge", 0.8605, 0.1356, 0.3789], ["Ge", 0.8707, 0.6271, 0.3775], ["Si", 0.1474, 0.3775, 0.3775], ["Si", 0.1439, 0.8664, 0.38], ["Si", 0.6305, 0.3829, 0.3722], ["Si", 0.6126, 0.8785, 0.3797], ["Si", 0.2512, 0.0004, 0.3376], ["Si", 0.2553, 0.5032, 0.3352], ["Si", 0.7451, 0.9965, 0.3378], ["Si", 0.7557, 0.5025, 0.3343], ["Ge", 0.006, 0.254, 0.3386], ["Ge", 0.0016, 0.7568, 0.3376], ["Ge", 0.5017, 0.2507, 0.3358], ["Ge", 0.4937, 0.7526, 0.3368], ["Ge", 0.1264, 0.1236, 0.2942], ["Ge", 0.3736, 0.3764, 0.2942], ["Ge", 0.1264, 0.6236, 0.2942], ["Ge", 0.3736, 0.8764, 0.2942], ["Ge", 0.6264, 0.1236, 0.2942], ["Ge", 0.8736, 0.3764, 0.2942], ["Ge", 0.6264, 0.6236, 0.2942], ["Ge", 0.8736, 0.8764, 0.2942], ["Ge", 0.0014, 0.9986, 0.2512], ["Ge", 0.2486, 0.2514, 0.2512], ["Ge", 0.0014, 0.4986, 0.2512], ["Ge", 0.2486, 0.7514, 0.2512], ["Ge", 0.5014, 0.9986, 0.2512], ["Ge", 0.7486, 0.2514, 0.2512], ["Ge", 0.5014, 0.4986, 0.2512], ["Ge", 0.7486, 0.7514, 0.2512], ["Ge", 0.3736, 0.1236, 0.2092], ["Ge", 0.3736, 0.6236, 0.2092], ["Ge", 0.8736, 0.1236, 0.2092], ["Ge", 0.8736, 0.6236, 0.2092], ["Si", 0.1264, 0.3764, 0.2092], ["Si", 0.1264, 0.8764, 0.2092], ["Si", 0.6264, 0.3764, 0.2092], ["Si", 0.6264, 0.8764, 0.2092], ["Si", 0.2486, 0.9986, 0.1681], ["Si", 0.2486, 0.4986, 0.1681], ["Si", 0.7486, 0.9986, 0.1681], ["Si", 0.7486, 0.4986, 0.1681], ["Ge", 0.0014, 0.2514, 0.1681], ["Ge", 0.0014, 0.7514, 0.1681], ["Ge", 0.5014, 0.2514, 0.1681], ["Ge", 0.5014, 0.7514, 0.1681], ["Ge", 0.1264, 0.1236, 0.1261], ["Ge", 0.3736, 0.3764, 0.1261], ["Ge", 0.1264, 0.6236, 0.1261], ["Ge", 0.3736, 0.8764, 0.1261], ["Ge", 0.6264, 0.1236, 0.1261], ["Ge", 0.8736, 0.3764, 0.1261], ["Ge", 0.6264, 0.6236, 0.1261], ["Ge", 0.8736, 0.8764, 0.1261], ["Ge", 0.0093, 0.9873, 0.0825], ["Ge", 0.2452, 0.2561, 0.0845], ["Ge", 0.9982, 0.5016, 0.0816], ["Ge", 0.2568, 0.7439, 0.0807], ["Ge", 0.4972, 0.9978, 0.0824], ["Ge", 0.7528, 0.2467, 0.0845], ["Ge", 0.5061, 0.4908, 0.0849], ["Ge", 0.7505, 0.7523, 0.0829], ["Ge", 0.3704, 0.1349, 0.043], ["Ge", 0.3755, 0.5965, 0.0406], ["Ge", 0.8639, 0.1024, 0.045], ["Ge", 0.8785, 0.636, 0.0386], ["Si", 0.1206, 0.3717, 0.0401], ["Si", 0.14, 0.8729, 0.0368], ["Si", 0.6389, 0.38, 0.0437], ["Si", 0.6181, 0.8651, 0.041], ["Si", 0.2266, 0.0378, 0.0028], ["Si", 0.223, 0.5058, 0.9974], ["Si", 0.714, 0.0125, 0.0038], ["Si", 0.7417, 0.5179, 0.0027], ["Ge", 0.9998, 0.2191, 0.0074], ["Ge", 0.0327, 0.7332, 0.9934], ["Ge", 0.5245, 0.2451, 0.0038], ["Ge", 0.522, 0.7031, 0.0025], ["O", 0.8578, 0.7769, 0.6983], ["O", 0.9205, 0.728, 0.5382], ["O", 0.1797, 0.874, 0.5938], ["O", 0.0842, 0.2824, 0.5753], ["Si", 0.9093, 0.0199, 0.8327], ["Si", 0.5328, 0.2244, 0.9096], ["Si", 0.892, 0.3612, 0.9383], ["O", 0.1997, 0.6341, 0.7965], ["Mg", 0.9987, 0.0695, 0.9281], ["O", 0.5386, 0.2587, 0.5818], ["O", 0.9551, 0.3359, 0.5147], ["O", 0.1039, 0.8353, 0.8797], ["O", 0.9947, 0.9092, 0.9473], ["O", 0.3997, 0.1688, 0.9002], ["O", 0.5171, 0.292, 0.9528], ["O", 0.0437, 0.5191, 0.5569], ["O", 0.9247, 0.0455, 0.8788], ["O", 0.7306, 0.5154, 0.6642], ["O", 0.2571, 0.1891, 0.8255], ["O", 0.4445, 0.9852, 0.4738], ["O", 0.7456, 0.9698, 0.9586], ["O", 0.3049, 0.2459, 0.473], ["Si", 0.2655, 0.4629, 0.6458], ["Si", 0.0003, 0.8076, 0.9134], ["O", 0.0452, 0.8742, 0.6578], ["O", 0.1855, 0.0486, 0.898], ["Si", 0.4363, 0.9524, 0.6769], ["O", 0.1001, 0.103, 0.9906], ["O", 0.3825, 0.2687, 0.7416], ["Si", 0.8273, 0.412, 0.6685], ["O", 0.7538, 0.7736, 0.4645], ["O", 0.5987, 0.0354, 0.6019], ["Si", 0.1633, 0.3754, 0.9213], ["O", 0.5486, 0.3591, 0.6965], ["O", 0.1393, 0.6178, 0.0053], ["O", 0.426, 0.7302, 0.9614], ["O", 0.3678, 0.9571, 0.6351], ["O", 0.6218, 0.7093, 0.724], ["O", 0.9292, 0.9151, 0.448], ["Si", 0.2795, 0.13, 0.9232], ["O", 0.4194, 0.8245, 0.6991], ["Si", 0.8533, 0.8468, 0.5561], ["O", 0.7251, 0.8117, 0.5763], ["Si", 0.2203, 0.9177, 0.8768], ["O", 0.6006, 0.6059, 0.4345], ["O", 0.5096, 0.5996, 0.8202], ["O", 0.9451, 0.4067, 0.4404], ["O", 0.3588, 0.9746, 0.5542], ["O", 0.2144, 0.1028, 0.6065], ["O", 0.7639, 0.5459, 0.7629], ["O", 0.0086, 0.1437, 0.7519], ["Si", 0.4587, 0.1458, 0.7445], ["O", 0.0241, 0.4099, 0.9275], ["O", 0.0333, 0.9072, 0.7335], ["Mg", 0.5952, 0.5883, 0.7664], ["O", 0.6219, 0.1209, 0.9996], ["O", 0.037, 0.2647, 0.822], ["O", 0.879, 0.3368, 0.7696], ["Si", 0.3092, 0.3206, 0.5151], ["O", 0.7646, 0.4259, 0.8297], ["O", 0.6276, 0.1176, 0.9121], ["O", 0.5086, 0.7248, 0.8879], ["O", 0.8224, 0.5551, 0.5738], ["O", 0.5284, 0.6628, 0.6547], ["O", 0.8003, 0.3552, 0.9022], ["Si", 0.4669, 0.6099, 0.6145], ["Si", 0.0684, 0.0139, 0.7624], ["O", 0.0714, 0.6879, 0.7028], ["O", 0.2003, 0.2435, 0.9381], ["Si", 0.6981, 0.4058, 0.8717], ["O", 0.2818, 0.9547, 0.835], ["O", 0.132, 0.4999, 0.6575], ["O", 0.8878, 0.3429, 0.6325], ["Si", 0.2166, 0.2376, 0.5898], ["Si", 0.8467, 0.4634, 0.7903], ["O", 0.8497, 0.1335, 0.8095], ["O", 0.3073, 0.0458, 0.962], ["O", 0.3285, 0.5761, 0.6232], ["Si", 0.8669, 0.3857, 0.4805], ["O", 0.0301, 0.6917, 0.9421], ["O", 0.1046, 0.6204, 0.4416], ["Si", 0.1722, 0.3043, 0.8301], ["Si", 0.8023, 0.9073, 0.4725], ["O", 0.5255, 0.9195, 0.9353], ["O", 0.2676, 0.3427, 0.6181], ["O", 0.2388, 0.4664, 0.9504], ["O", 0.7004, 0.7141, 0.8415], ["O", 0.8119, 0.5117, 0.4948], ["O", 0.9272, 0.4955, 0.695], ["O", 0.6926, 0.9077, 0.8838], ["Mg", 0.8636, 0.1875, 0.6116], ["O", 0.6156, 0.1512, 0.6665], ["O", 0.426, 0.397, 0.5275], ["Si", 0.5318, 0.3882, 0.5618], ["Si", 0.0485, 0.8377, 0.6118], ["O", 0.4485, 0.4961, 0.7524], ["O", 0.7658, 0.2885, 0.4677], ["O", 0.7589, 0.1759, 0.5666], ["Si", 0.9515, 0.6212, 0.5703], ["Si", 0.6036, 0.7593, 0.5553], ["O", 0.0347, 0.9918, 0.8094], ["O", 0.5849, 0.3127, 0.8754], ["Si", 0.4273, 0.3924, 0.7199], ["O", 0.2118, 0.0348, 0.7642], ["O", 0.2069, 0.4138, 0.8012], ["Si", 0.4721, 0.98, 0.5231], ["O", 0.5996, 0.1786, 0.7418], ["Si", 0.1162, 0.5268, 0.7844], ["O", 0.8313, 0.9003, 0.8231], ["Si", 0.993, 0.8116, 0.6987], ["Si", 0.2916, 0.0642, 0.8031], ["Si", 0.6422, 0.2499, 0.7007], ["O", 0.8091, 0.0436, 0.6422], ["O", 0.5733, 0.1679, 0.428], ["O", 0.8285, 0.9333, 0.5184], ["O", 0.4192, 0.0613, 0.7066], ["O", 0.3339, 0.4343, 0.6866], ["Si", 0.4457, 0.8068, 0.9208], ["O", 0.9782, 0.5221, 0.8015], ["O", 0.1919, 0.3664, 0.8745], ["Si", 0.7344, 0.5341, 0.5356], ["O", 0.1874, 0.3992, 0.5153], ["Mg", 0.7831, 0.6263, 0.7066], ["O", 0.8811, 0.7708, 0.889], ["O", 0.9262, 0.2284, 0.9574], ["O", 0.5867, 0.9167, 0.6682], ["O", 0.5569, 0.0937, 0.5291], ["Mg", 0.3515, 0.5539, 0.7973], ["O", 0.7093, 0.0034, 0.455], ["O", 0.5204, 0.4888, 0.5962], ["O", 0.0137, 0.6953, 0.6068], ["Si", 0.9425, 0.2207, 0.7868], ["O", 0.8282, 0.4419, 0.9726], ["O", 0.639, 0.6042, 0.9836], ["O", 0.7729, 0.3043, 0.6985], ["O", 0.5491, 0.8585, 0.5259], ["Si", 0.065, 0.3853, 0.5412], ["O", 0.3205, 0.8538, 0.9041], ["O", 0.2959, 0.222, 0.5498], ["Si", 0.6498, 0.9796, 0.9215], ["Si", 0.062, 0.5454, 0.6972], ["O", 0.1178, 0.4895, 0.7376], ["O", 0.646, 0.6455, 0.5294], ["Si", 0.586, 0.6412, 0.8584], ["O", 0.6561, 0.4152, 0.5393], ["O", 0.4163, 0.4105, 0.434], ["Si", 0.2817, 0.9764, 0.5962], ["Si", 0.7804, 0.8214, 0.8589], ["O", 0.4266, 0.0786, 0.7862], ["O", 0.9475, 0.9093, 0.5858], ["Si", 0.5466, 0.761, 0.6885], ["Si", 0.6705, 0.0337, 0.6445], ["O", 0.4933, 0.7187, 0.5835], ["Si", 0.6233, 0.1442, 0.5696], ["O", 0.6393, 0.5315, 0.8852]]}, "definitions": "The barrier for holes is the channel's valence edge less the insulator's, and that for electrons is the insulator's conduction edge less the channel's. By our own rule, the glass's valence edge passes over one filled level for every 20 anions, which in oxides usually puts it 0.2 to 0.7 eV under the highest, and with nitrogen can put it further. Its conduction edge passes over up to as many empty levels that are spread over fewer than ten atoms.", "run_times": ["r²SCAN and HSE06 on the channel's crystal in our DFT code (8 atoms): 227 s on 16 vCPUs (AMD EPYC).", "melt, quench and vibrations of the glass with PET-MAD, 6 runs (116 atoms): 1,085 to 1,237 s each on 4 vCPUs (Intel Xeon).", "r²SCAN relaxation of the glass in our DFT code, 6 runs (116 atoms): 180 to 485 s each on 16 vCPUs (AMD EPYC, Intel Xeon).", "levels of the glass in our DFT code, once with HSE06 and twice with dielectric-dependent PBE0, 6 runs (116 atoms): 208 to 313 s each on 16 vCPUs (AMD EPYC).", "melt and quench of the insulator on the channel with PET-MAD, 10 runs (243 atoms): 544 to 1,040 s each on 16 vCPUs (AMD EPYC, Intel Xeon).", "r²SCAN relaxation of the stack in our DFT code, 10 runs (243 atoms): 198 to 669 s each on 16 vCPUs (AMD EPYC, Intel Xeon)."]}